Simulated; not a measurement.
{"formula": "MnB", "space_group": "Pnma", "property": "relaxed structure and ground state", "method": {"name": "vdW-DF-cx", "program": "VASP 6.6.1", "in_general": "The crystal is relaxed with density functional theory in VASP, a plane-wave PAW code, using vdW-DF-cx, a nonlocal van der Waals functional, with spin. DFT starts from a learned potential's guess (PET-MAD or PET-OMat) where that lies near the starting structure, and from the starting structure too where the guess goes far. A few collinear magnetic orders are tried wherever a moment survives, and the relaxation keeps the starting symmetry unless such an order lowers it. All this is at 0 K, for perfectly ordered crystals, without zero-point energy, spin–orbit coupling or a Hubbard U. VASP gives the energies, forces and stresses, and our own optimiser moves the atoms and the cell, with the stress corrected for the finite cutoff.", "caveats": ["This functional's exchange is a GGA's, which makes a magnetic insulator's gap far too narrow, or closes it. In our test rev-vdW-DF2 gave NiCl₂ 1.0 eV, where HSE06 gave 4.2."]}, "notes": ["This functional's exchange is a GGA's, which makes a magnetic insulator's gap far too narrow, or closes it. In our test rev-vdW-DF2 gave NiCl₂ 1.0 eV, where HSE06 gave 4.2."], "structure": {"cell": {"a": 5.396, "b": 2.97, "c": 4.087}, "sites": [["Mn", "4c", 0.1753, 0.25, 0.1229], ["B", "4c", 0.0344, 0.25, 0.6172]], "relaxed_in": "vdW-DF-cx", "starting_structure": "a measured one from the Crystallography Open Database", "before_relaxation": {"space_group": "Pnma", "cell": {"a": 5.563, "b": 2.977, "c": 4.147}, "sites": [["Mn", "4c", 0.1759, 0.25, 0.1208], ["B", "4c", 0.0341, 0.25, 0.6128]]}}, "values": {"volume_Å3_per_atom": 8.19, "density_g_per_cm3": 6.67, "formation_energy_eV_per_atom": -0.534, "band_gap_eV": 0.0, "magnetic_order": "ferromagnetic", "net_spin_moment_μB_per_formula_unit": 1.81, "largest_atomic_spin_moment_μB": 1.77}, "measured": ["Measured at 300 K: a = 5.563 Å, b = 2.977 Å and c = 4.147 Å (Bocarsly et al., Chemistry of Materials, 2019; COD 4003013). The relaxed volume is 4.6% smaller. In the measured cell, the relaxed fractional coordinates put every atom within 0.02 Å of its measured place."], "notes_on_the_results": {"notes": ["Relaxed MnB: space group Pnma, 8 atoms in the primitive cell, 8.19 Å³ per atom, 6.67 g/cm³", "Neighbours: Mn has 7 B at 2.15 to 2.20 Å and 10 Mn at 2.61 to 2.97 Å. B has 2 B at 1.81 Å (111° apart) and 7 Mn at 2.15 to 2.20 Å.", "Formation energy: −0.534 eV per atom, from antiferromagnetic fcc Mn (space group Fm-3m, not its usual form) and α-rhombohedral B (space group R-3m).", "Magnetism: ferromagnetic, with a net moment of 1.81 μB per formula unit (μ₀M = 1.287 T). The moments within atomic spheres, whose radii are about 0.4 of each atom's shortest bond and so grow with it, are Mn 1.77, B −0.06 μB.", "This is the lowest state found from 19 collinear starts. On the structure relaxed from parallel spins, rougher runs with fewer k-points give the states these energies in meV per Mn, by the share of Mn–Mn pairs that are opposed: parallel, 0; none at 2.61 Å, half at 2.65 Å and half at 2.89 Å, +65; 1/4 at 2.61 Å, half at 2.65 Å and 1/4 at 2.89 Å, +80; half at 2.61 Å, half at 2.65 Å and none at 2.89 Å (1.4 μB on Mn), +105; all at 2.61 Å, none at 2.65 Å and all at 2.89 Å (1.2 μB on Mn), +148. With each relaxed and with the full k-points, the best other state lies 60 meV per Mn higher. The list leaves out further states, from +132 up.", "Band gap (vdW-DF-cx): none, so it is a metal. The density of states at the Fermi level, averaged over about 0.1 eV, is 0.53 per eV per atom. Its spin polarisation is 33%, in favour of the majority spin."]}, "run_times": {"this_calculation": ["VASP, vdW-DF-cx single point, 16 runs (8 atoms): from 26 s (72 k-points, spin-polarised, light settings) to 88 s (672 k-points, spin-polarised) on 16 vCPUs, summing to 15 min.", "VASP, vdW-DF-cx single point, 13 runs (spin-polarised): from 2.1 min (16 atoms, 192 k-points, light settings) to 17 min (32 atoms, 168 k-points) on 32 vCPUs, summing to 57 min.", "The learned potential PET-OMat, finite-difference Hessian to precondition DFT's relaxation, 7 runs: from 7 s (8 atoms) to 14 s (32 atoms) on 4 vCPUs, summing to 78 s.", "VASP, vdW-DF-cx relaxation, 2 runs (8 atoms, spin-polarised, 3 steps): 3.8 min (280 k-points) and 4.6 min (672 k-points) on 16 vCPUs (AMD EPYC).", "VASP, vdW-DF-cx relaxation, 5 runs (spin-polarised): from 7.6 min (16 atoms, 150 k-points, 4 steps) to 27 min (32 atoms, 84 k-points, 4 steps) on 32 vCPUs, summing to 69 min.", "VASP, vdW-DF-cx single point with band energies (8 atoms, 672 k-points, bands at 290 k-points, spin-polarised): 4.1 min on 16 vCPUs (AMD EPYC).", "Together these used 74 vCPU-hours."]}}